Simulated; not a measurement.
{"material": "ScSe on ZnO(0001)", "family": "contacts to zinc oxide and gallium oxide", "design": {"semiconductor": "ZnO", "face": "(0001)", "contact": "ScSe"}, "name": "ScSe on ZnO(0001)", "semiconductor": "ZnO", "semiconductor_face": "(0001)", "contact": "ScSe", "contact_structure": "relaxed from COD 1537916", "contact_space_group": "Fm-3m", "spin": "none, so any magnetic order is left out", "terminating_element": null, "segregated_element": null, "method": "Periodic cells of alternating semiconductor and contact, each with two interfaces and its own orientation of the contact, which takes the strain. The learned potential PET-MAD chose each cell's endings and arrangement. Our DFT code then relaxed all but the semiconductor's middle in r²SCAN (PAW, 480 eV). A barrier joins r²SCAN's Fermi level to the bulk's HSE06 band edges through the electrostatic potential in that middle, with spin–orbit coupling in the valence edge. It is the named face's, and the interface energy is the mean of that face's and the opposite one's. The interface energy is against the bulk semiconductor and the strained contact, whose strain energy is the learned potential's, at the chemical potentials given, which are in the middle of any range that is left free, and against the pure element for any added atoms. That with no reservoir has each cell at the potentials that favour it least, of those that the two crystals allow. A relaxation has settled once its forces are under 0.12 eV/Å and the next step promises under 0.03 eV, or once they are under 0.35 eV/Å and two steps have gained under 0.03 eV.", "check_against_measurements": {"summary": "This method failed its comparison with measurements on such contacts. Against published electron barriers of 28 contacts on ZnO and β-Ga₂O₃, it was 0.57 eV off (root mean square), and 0.28 eV too low on average. The difference between two contacts was 0.75 eV off, which is worse than the 0.25 eV of predicting none, as it makes barriers vary with the metal far more than measured ones do. Compounds and interface energies are unchecked. That comparison came before the search was made to favour stoichiometric faces, and a rerun of most of its cases was still worse than predicting none. The calculated gaps of ZnO and β-Ga₂O₃ are only 2.50 and 4.19 eV, against a measured 3.35 (as quoted in Allen's thesis, University of Canterbury, 2008) and 4.88 (as quoted by Mock et al., Physical Review B 96, 245205, 2017), so hole barriers are probably too low. So these values are this method's, and aren't known to be a real contact's.", "properties": {}}, "notes": ["on this polar face the barrier is rough, as the potential's slope in the semiconductor's middle is followed in a straight line to the face", "every interface is clean and at 0 K; the search lets the outer 3 to 4 Å of each crystal mix, which for a reactive metal can take up most or all of the contact, as that may be only 11 Å thick", "the search is short and can miss the lowest arrangement, and the barriers have no image lowering or band bending", "the k-mesh is shifted to leave out the zone's centre, so states at a band's very edge aren't sampled; a negative barrier means that the Fermi level lies in the band, and its size is rough", "VASP supplied the band edges' small steps from the k-mesh to the true extrema, and the spin–orbit shift", "in choosing the cells, any more or less O than a stoichiometric face has was priced at whichever end of the semiconductor's range of chemical potentials favours it least", "the search could add or remove outer atoms, so the element that meets the contact needn't be the one that usually ends this face"], "caution": "Some of these results are doubtful; see the notes after them.", "electron_barrier_eV": -0.18, "hole_barrier_eV": 2.68, "hse06_band_gap_eV": 2.5, "interface_energy_J_per_m2": -4.58, "interface_energy_with_no_reservoir_J_per_m2": -1.17, "values_are": "means over the cells", "cells_without_a_result": 0, "barrier_standard_error_eV": 0.27, "barrier_standard_error_is": "from the 0.27 eV by which such a contact's cells usually scatter", "chemical_potentials_against_the_elements_eV": {"Zn": -1.64, "O": -1.64, "Sc": -1.82, "Se": -1.82}, "cells": [{"contact_face": "(111)", "contact_strains_percent": [-3.1, -3.1], "area_angstrom2": 36.3, "formula": "O37Sc17Se13Zn32", "electron_barrier_eV": -0.18, "hole_barrier_eV": 2.68, "interface_energy_J_per_m2": -4.58, "rough_electron_barrier_at_the_opposite_face_eV": -0.22, "depth_of_the_deepest_atom_whose_bonding_differs_from_the_bulks_angstrom": 5.2, "k_mesh": [6, 6, 1], "largest_force_eV_per_angstrom": 0.099, "relaxation_settled": true, "thickest_mixed_layer_angstrom": 2.0, "contact_atoms": 30, "contact_atoms_over_3.6_angstrom_from_the_semiconductors": 15, "structure_from_the_learned_potential": {"lattice_angstrom": [[6.478, 0.0, 0.0], [-3.239, 5.61, 0.0], [-0.461, 2.378, 40.051]], "species": ["Sc", "Sc", "Sc", "Se", "Se", "Se", "O", "Sc", "O", "O", "Sc", "Sc", "Se", "O", "O", "Zn", "Zn", "Zn", "Zn", "O", "O", "O", "O", "Zn", "Zn", "Zn", "Zn", "O", "O", "O", "O", "Zn", "Zn", "Zn", "Zn", "O", "O", "O", "O", "Zn", "Zn", "Zn", "Zn", "O", "O", "O", "O", "Zn", "Zn", "Zn", "Zn", "O", "O", "O", "O", "Zn", "Zn", "Zn", "Zn", "O", "O", "O", "O", "Zn", "Zn", "Zn", "Zn", "Zn", "Zn", "O", "Zn", "Zn", "O", "O", "O", "Sc", "Sc", "Sc", "O", "O", "Sc", "O", "O", "Sc", "Se", "Se", "Se", "Sc", "Sc", "Sc", "Se", "Se", "Se", "Sc", "Sc", "Sc", "Se", "Se", "Se"], "cartesian_positions_angstrom": [[2.207, 2.196, -17.327], [-1.11, 4.095, -17.316], [5.424, 0.407, -17.279], [1.085, 4.074, -15.898], [1.113, 0.369, -15.847], [4.318, 2.252, -15.753], [2.446, 5.588, -13.352], [0.949, 4.232, -13.168], [3.035, 0.223, -13.059], [0.146, 2.396, -12.862], [4.684, 1.546, -12.768], [1.069, 0.593, -12.691], [3.248, 3.63, -11.492], [4.867, 0.985, -10.779], [1.469, 0.856, -10.699], [-0.028, 2.119, -10.116], [1.306, 4.667, -10.12], [-1.236, 4.568, -10.1], [3.145, 1.699, -10.054], [1.644, 4.69, -8.182], [-1.62, 4.659, -8.16], [3.22, 1.845, -8.135], [-0.004, 1.9, -8.146], [0.019, 0.022, -7.553], [4.839, 2.796, -7.496], [1.614, 2.825, -7.5], [0.004, 5.578, -7.469], [0.004, 0.006, -5.568], [4.851, 2.804, -5.536], [0.002, 5.605, -5.522], [1.621, 2.812, -5.54], [1.635, 4.68, -4.898], [3.233, 1.87, -4.896], [-1.631, 4.674, -4.9], [-0.001, 1.869, -4.905], [1.619, 4.675, -2.929], [3.239, 1.87, -2.929], [-1.619, 4.675, -2.929], [0.0, 1.87, -2.929], [0.0, 0.0, -2.296], [4.858, 2.805, -2.296], [0.0, 5.61, -2.296], [1.619, 2.805, -2.296], [0.0, 0.0, -0.316], [4.858, 2.805, -0.316], [0.0, 5.61, -0.316], [1.619, 2.805, -0.316], [1.619, 4.675, 0.316], [3.239, 1.87, 0.316], [-1.619, 4.675, 0.316], [0.0, 1.87, 0.316], [1.619, 4.675, 2.296], [3.239, 1.87, 2.296], [-1.619, 4.675, 2.296], [0.0, 1.87, 2.296], [0.0, 0.0, 2.929], [4.858, 2.805, 2.929], [0.0, 5.61, 2.929], [1.619, 2.805, 2.929], [-0.031, 0.007, 4.935], [4.876, 2.828, 4.868], [0.002, 5.596, 4.91], [1.611, 2.782, 4.998], [1.61, 4.698, 5.604], [3.303, 1.854, 5.491], [-1.64, 4.685, 5.577], [-0.11, 1.841, 5.75], [1.72, 2.434, 7.442], [4.069, 1.735, 7.889], [1.452, 4.402, 7.638], [5.88, 3.81, 7.673], [0.983, 0.098, 7.791], [3.523, 5.375, 9.564], [-0.241, 3.638, 9.638], [4.41, 1.136, 9.695], [1.572, 4.728, 9.727], [-0.129, 1.761, 10.438], [-1.629, 4.547, 11.039], [2.69, 3.684, 11.376], [1.453, 1.029, 11.462], [3.38, 1.642, 11.501], [0.443, 5.169, 11.636], [5.151, 2.602, 11.799], [1.659, 4.402, 12.94], [3.885, 4.618, 14.489], [3.872, 0.886, 14.508], [0.617, 2.695, 14.572], [-0.456, 4.618, 16.088], [6.022, 0.847, 16.102], [2.81, 2.75, 16.112], [4.96, 2.742, 17.757], [1.704, 4.604, 17.756], [1.709, 0.869, 17.75], [3.869, 0.87, 19.351], [0.64, 2.733, 19.372], [3.867, 4.612, 19.36], [-0.447, 4.613, 21.018], [6.013, 0.876, 21.022], [2.809, 2.726, 21.02]]}, "structure_relaxed_in_r2scan": {"lattice_angstrom": [[6.478, 0.0, 0.0], [-3.239, 5.61, 0.0], [-0.469, 2.372, 39.978]], "species": ["Sc", "Sc", "Sc", "Se", "Se", "Se", "O", "Sc", "O", "O", "Sc", "Sc", "Se", "O", "O", "Zn", "Zn", "Zn", "Zn", "O", "O", "O", "O", "Zn", "Zn", "Zn", "Zn", "O", "O", "O", "O", "Zn", "Zn", "Zn", "Zn", "O", "O", "O", "O", "Zn", "Zn", "Zn", "Zn", "O", "O", "O", "O", "Zn", "Zn", "Zn", "Zn", "O", "O", "O", "O", "Zn", "Zn", "Zn", "Zn", "O", "O", "O", "O", "Zn", "Zn", "Zn", "Zn", "Zn", "Zn", "O", "Zn", "Zn", "O", "O", "O", "Sc", "Sc", "Sc", "O", "O", "Sc", "O", "O", "Sc", "Se", "Se", "Se", "Sc", "Sc", "Sc", "Se", "Se", "Se", "Sc", "Sc", "Sc", "Se", "Se", "Se"], "cartesian_positions_angstrom": [[2.232, 2.2, -17.296], [-1.102, 4.101, -17.282], [5.444, 0.407, -17.266], [1.102, 4.083, -15.867], [1.122, 0.374, -15.796], [4.346, 2.246, -15.706], [2.457, 5.588, -13.304], [0.954, 4.258, -13.198], [3.056, 0.237, -13.042], [0.159, 2.411, -12.847], [4.692, 1.56, -12.79], [1.076, 0.618, -12.724], [3.262, 3.648, -11.416], [4.87, 0.981, -10.772], [1.468, 0.863, -10.708], [-0.03, 2.075, -10.121], [1.305, 4.666, -10.131], [-1.242, 4.576, -10.117], [3.149, 1.673, -10.055], [1.631, 4.684, -8.173], [-1.625, 4.657, -8.157], [3.211, 1.836, -8.125], [-0.014, 1.897, -8.143], [0.011, 0.016, -7.565], [4.83, 2.796, -7.505], [1.608, 2.821, -7.507], [-0.004, 5.568, -7.473], [-0.002, 0.005, -5.568], [4.846, 2.802, -5.536], [-0.004, 5.601, -5.521], [1.614, 2.81, -5.538], [1.632, 4.68, -4.9], [3.228, 1.868, -4.898], [-1.638, 4.674, -4.902], [-0.007, 1.868, -4.907], [1.619, 4.675, -2.929], [3.239, 1.87, -2.929], [-1.619, 4.675, -2.929], [0.0, 1.87, -2.929], [0.0, 0.0, -2.296], [4.858, 2.805, -2.296], [0.0, 5.61, -2.296], [1.619, 2.805, -2.296], [0.0, 0.0, -0.316], [4.858, 2.805, -0.316], [0.0, 5.61, -0.316], [1.619, 2.805, -0.316], [1.619, 4.675, 0.316], [3.239, 1.87, 0.316], [-1.619, 4.675, 0.316], [0.0, 1.87, 0.316], [1.619, 4.675, 2.296], [3.239, 1.87, 2.296], [-1.619, 4.675, 2.296], [0.0, 1.87, 2.296], [0.0, 0.0, 2.929], [4.858, 2.805, 2.929], [0.0, 5.61, 2.929], [1.619, 2.805, 2.929], [-0.026, 0.035, 4.938], [4.884, 2.865, 4.859], [0.007, 5.636, 4.903], [1.632, 2.815, 4.955], [1.61, 4.712, 5.6], [3.303, 1.902, 5.525], [-1.635, 4.72, 5.582], [-0.061, 1.894, 5.678], [1.631, 2.451, 7.587], [3.932, 1.643, 7.921], [1.412, 4.422, 7.629], [5.87, 3.877, 7.675], [0.997, 0.132, 7.864], [3.499, 5.299, 9.583], [-0.306, 3.633, 9.6], [4.417, 1.087, 9.678], [1.56, 4.658, 9.771], [-0.105, 1.712, 10.402], [-1.638, 4.498, 11.05], [2.693, 3.64, 11.41], [1.449, 0.963, 11.458], [3.383, 1.595, 11.473], [0.455, 5.125, 11.624], [5.16, 2.548, 11.766], [1.67, 4.383, 12.956], [3.883, 4.598, 14.5], [3.879, 0.852, 14.518], [0.614, 2.669, 14.556], [-0.48, 4.59, 16.09], [6.043, 0.855, 16.096], [2.815, 2.702, 16.1], [4.956, 2.726, 17.728], [1.707, 4.579, 17.744], [1.716, 0.852, 17.735], [3.885, 0.892, 19.339], [0.609, 2.69, 19.362], [3.904, 4.616, 19.355], [-0.423, 4.622, 21.003], [6.023, 0.87, 21.01], [2.812, 2.734, 20.994]]}}], "notes_on_the_results": {"notes": ["in cell 1 one or more of the contact's atoms have at least four O neighbours, as in their oxide, which the mixed layer's thickness can miss; the barrier is that of this reacted interface", "in cell 1 the two interfaces together hold much more O than the semiconductor's formula gives, as the search could add and remove atoms; a real contact with less O to draw on could have another barrier", "at electron barriers under 0.37 eV the Fermi level is inside r²SCAN's own conduction band, whose electrons may hold the barrier up", "in its cell the two crystals have mixed, so the interface isn't abrupt: the barrier there is that of the mixed layer found, and not of the contact's own crystal and face, and the interface energy includes the heat of that reaction, as far as this thin cell and short search let it go", "the search could add or remove atoms at the chemical potentials given, as if from a reservoir, and the interface energy includes what that gained; had the two crystals been their only source, with pure elements left over, the same cells would give −1.17 J/m², or less if those elements reacted in turn"]}, "run_times": ["structure search with the learned potential PET-MAD, 2 runs (99 to 132 atoms): 440 to 494 s each on 16 vCPUs (AMD EPYC).", "r²SCAN relaxation in our DFT code (99 atoms): 161 s on 16 vCPUs (Intel Xeon).", "r²SCAN single point in our DFT code (99 atoms): 856 s on 16 vCPUs (Intel Xeon)."]}